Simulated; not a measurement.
{"formula": "Cu2CdGeSe4", "space_group": "I-42m", "property": "point defect", "of": {"defect": "Mg on Cu's site"}, "method": {"name": "r²SCAN supercell at one k-point, searched from several starting structures in PBEsol, corrected for its size, and set against HSE06's band edges", "program": "VASP 6.6.1, with our DFT code for the band edges and the permittivity, and pydefect 0.10.1 for the correction", "known_error": "Twenty donors' levels were 0.15 eV from measured ones on average, but the seven deeper than 0.1 eV were 0.4 off and the worst 1.4; formation energies were 0.5 eV off for Schottky and Frenkel pairs, nearly all in halides, and a like calculation of neutral oxygen vacancies was 0.8 eV off."}, "notes": ["The remaining notes are on the crystal's structure and ground state.", "r²SCAN puts Cu's and Ag's filled d levels too high, so such a compound's gap is typically 0.6 to 1.1 eV too narrow, and can close."], "caution": "Some of these results are doubtful; see the notes after them.", "structure": {"cell": {"a": 5.773, "c": 11.081}, "sites": [["Cu", "4d", 0, 0.5, 0.25], ["Cd", "2a", 0, 0, 0], ["Ge", "2b", 0, 0, 0.5], ["Se", "8i", 0.2307, 0.2307, 0.3648]], "relaxed_in": "r²SCAN", "starting_structure": "a calculated one from the Materials Project"}, "values": {"host_band_gap_eV": 0.85, "stable_charges": [1, 0], "further_charges_may_be_stable": true, "transition_levels": [{"charges": "+1/0", "above_valence_band_eV": 0.84, "below_conduction_band_eV": 0.01, "kind": "shallow donor"}], "formation_energy_with_fermi_level_at_valence_band_top_eV": {"+1": -0.05, "0": 0.79}, "formation_energy_with_fermi_level_in_mid_gap_eV": 0.37, "growth_for_these_energies": {"favours_the_defect": "most", "chemical_potentials_from_elements_at_0_K_eV": {"Mg": -2.52, "Cu": -0.2}, "in_equilibrium_with": ["elemental Ge", "solid GeSe₂ from the Materials Project", "solid Cu₅Ge₂Se₇ (structure by analogy)", "solid Mg₂GeSe₄ from the Materials Project"]}}, "ground_state": {"method": "r²SCAN", "program": "our DFT code", "energy_above_hull_meV_per_atom": 3, "magnetic_order": "none"}, "notes_on_the_results": {"notes": ["Charges from +1 to −1 were calculated, in a supercell of 48 atoms whose images lie 10.7 Å apart. There, at one mean-value k-point, away from Γ, VASP relaxed ten defect structures with PBEsol, and then, with r²SCAN, the best at each charge that the defect held. A relaxation stops, often at its first step in the second functional, once it is predicted to gain under 4 meV more in the first or 8 meV in the second, and that gain is counted. One that runs out of steps may have up to 50 meV left. The size correction (after Kumagai and Oba) uses a static permittivity of 13.2 to 13.5 by axis, from our DFT code's perturbation theory with r²SCAN. That functional gives this crystal a direct gap of only 0.16 eV, so the permittivity is a rough one, from a coarse k-mesh that avoids the points of high symmetry.", "Aligned by the mean electrostatic potential, HSE06's valence-band top lies 0.52 eV below r²SCAN's, and its conduction-band bottom 0.16 eV above r²SCAN's, whose gap is 0.16 eV with the supercell's settings. Unless it is said below, a deep level stays put while those edges move, so its depth changes by that edge's shift.", "The level (+1/0) is shallow: no deeper state of its electron was found by a search that began in PBEsol, and a hydrogen-like model with a calculated band mass of 0.082 free-electron masses binds it by under 0.01 eV.", "At a charge of +1, it has 4 Se at 2.54 Å, where Cu had 4 Se at 2.41 Å.", "These energies put the crystal 3 meV per atom above its competing phases of other formulas, which is within the functional's error, so it is taken as level with them, which narrows the chemical potentials' range or fixes them.", "At a charge of −1 the extra electrons spread widely from each of the search's usual starting structures that settled in PBEsol, whose conduction band lies too low. So four distorted starting structures were relaxed again at a k-point where that band lies 0.20 eV higher. None gave a settled structure with those electrons localised in the gap. A DX centre isn't ruled out.", "With the Fermi level at the valence-band top, the formation energy is 3.10 eV at a charge of −1. By these runs that charge is never stable, and in a larger cell the defect may not keep it.", "With the Fermi level less than 0.05 eV above the valence-band top its energy is below zero, so it would form until it had pushed the Fermi level back.", "With so narrow a gap in r²SCAN the bands are far from parabolic, so the band mass is rough, and so is a shallow level's depth. Only the nearest neighbours are listed, so longer bonds may be left out.", "The remaining notes are on the crystal's structure and ground state.", "An estimate puts this formula's other structure higher. It rests on a stored DFT result in our DFT code's r²SCAN+rVV10, shifted by a fit to the scale of our DFT code's r²SCAN. Only the shift depends on a structure that a learned potential relaxed."]}, "run_times": {"this_property": ["Our DFT code, r²SCAN single point (8 atoms, 75 k-points): 8 s on 4 vCPUs (AMD EPYC).", "Our DFT code, HSE06 single point with band energies, 2 runs (8 atoms, 75 k-points): 41 s (bands at 1 k-point) and 57 s (bands at 3 k-points) on 16 vCPUs (AMD EPYC).", "Our DFT code, HSE06 single point (8 atoms, 75 k-points): 34 s on 16 vCPUs (AMD EPYC).", "Our DFT code, r²SCAN single point with band energies (8 atoms, 5×5×5 k-mesh, bands at 4 k-points): 15 s on 4 vCPUs (AMD EPYC).", "Our DFT code, r²SCAN DFPT permittivity and Born charges with their ground state (8 atoms, 75 k-points): 18 min on 4 vCPUs (AMD EPYC).", "Our DFT code, r²SCAN DFPT Γ-point phonons with their ground state (8 atoms, 75 k-points): 13 min on 16 vCPUs (AMD EPYC).", "pydefect, finite-size charge corrections, 11 runs: 2 to 4 s each on 4 vCPUs (AMD EPYC), summing to 28 s.", "Its runs, timed or not, include those on the perfect crystal, and any on an element, but not those behind its hull of competing phases."]}}